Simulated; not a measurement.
{"formula": "AgBiO2", "space_group": "P6_3/mmc", "property": "elastic stiffness", "method": {"name": "r²SCAN, from the stresses under strains of about 1% with the atoms relaxed, at 0 K", "program": "dft", "known_error": "In our tests of r²SCAN on semiconductors and insulators without moments, the bulk modulus was typically 6% from the measured one (167 crystals), and the shear modulus 4%, mostly too high (57)."}, "notes": ["The constants are the independent ones, in Voigt's notation, with x along a and y in the plane of a and b.", "The first three moduli are a polycrystal's, as Hill's means of Reuss's and Voigt's bounds, and they give the sound speeds and the Debye temperature. The hydrostatic bulk modulus is a single crystal's, in the limit of zero pressure. The minimum conductivity is Cahill's estimate of what vibrations alone would carry in the same solid fully disordered, at high temperature, and isn't the crystal's.", "An elastically stable crystal can still have unstable vibrations.", "The values leave out spin–orbit coupling.", "The remaining notes are on the crystal's structure and ground state.", "r²SCAN puts Cu's and Ag's filled d levels too high, so such a compound's gap is typically 0.8 to 1.5 eV too narrow, and can close.", "With spin–orbit coupling a gap in r²SCAN is usually too narrow, so it needn't be nearer the real one than the gap without."], "caution": "Some of these results are doubtful; see the notes after them.", "structure": {"cell": {"a": 3.652, "c": 12.726}, "sites": [["Ag", "2c", "1/3", "2/3", 0.25], ["Bi", "2a", 0, 0, 0], ["O", "4f", "1/3", "2/3", 0.0882]], "relaxed_in": "r²SCAN", "starting_structure": "a calculated one from the Alexandria database"}, "values": {"bulk_modulus_GPa": 98.6, "shear_modulus_GPa": 18.4, "young_modulus_GPa": 52.0, "poisson_ratio": 0.41, "elastically_stable": true, "elastic_constants_GPa": {"C11": 127, "C12": 62.7, "C13": 86.7, "C33": 203, "C44": 6.8}, "density_g_per_cm3": 7.88, "hydrostatic_bulk_modulus_GPa": 94.1, "bulk_modulus_bounds_GPa": [94.1, 103], "shear_modulus_bounds_GPa": [13.1, 23.8], "universal_anisotropy_index": 4.2, "bulk_over_shear_modulus": 5.36, "young_moduli_along_x_y_z_GPa": [82.2, 82.2, 124], "linear_compressibilities_along_x_y_z_per_TPa": [4.97, 4.97, 0.68], "longitudinal_sound_speed_km_per_s": 3.95, "transverse_sound_speed_km_per_s": 1.53, "mean_sound_speed_km_per_s": 1.73, "debye_temperature_K": 196, "minimum_lattice_thermal_conductivity_W_per_m_K": 0.56}, "ground_state": {"method": "r²SCAN", "program": "dft", "energy_above_hull_meV_per_atom": 102, "magnetic_order": "none"}, "notes_on_the_results": {"notes": ["The crystal is so anisotropic that its polycrystal's shear modulus, and what follows from that, is only a rough guide.", "The remaining notes are on the crystal's structure and ground state.", "Another structure of this formula, one from the Materials Project in space group P2_1/m, lies 89 meV per atom below the crystal."]}, "run_times": {"this_property": ["r²SCAN relaxation in a fixed cell for the elastic constants, 5 runs (8 atoms, 484 k-points): from 5 s to 36 s (both of those: 3 steps) on 16 vCPUs, summing to 66 s."]}}